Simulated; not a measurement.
{"formula": "Zn2Te3O8", "space_group": "C2/c", "property": "band gap under pressure", "method": {"name": "r²SCAN, from cells of slightly less and more volume with the shape and atoms relaxed, at 0 K", "program": "dft", "known_error": "In our tests of r²SCAN on nine mostly stiff crystals without moments, the gap's dE/d ln V was on average 1.0 eV from the measured one and its dE/dP 7 meV per GPa, though a soft crystal's error per GPa can be many times that."}, "notes": ["The slopes leave out spin–orbit coupling, which can change them.", "The remaining notes are on the crystal's structure and ground state.", "The gap in r²SCAN is typically 20 to 30% too narrow, by our tests."], "caution": "Some of these results are doubtful; see the notes after them.", "values": {"gap_slope_with_pressure_meV_per_GPa": null, "gap_slope_with_log_volume_eV": null, "least_direct_gap_slope_with_log_volume_eV": null, "hydrostatic_bulk_modulus_GPa": 45.7}, "structure": {"cell": {"a": 12.696, "b": 5.192, "c": 11.833, "beta": 99.71}, "sites": [["Zn", "8f", 0.2275, 0.2197, 0.3427], ["Te", "4e", 0, 0.8664, 0.25], ["Te", "8f", 0.1368, 0.2035, 0.0534], ["O", "8f", 0.0815, 0.0908, 0.3545], ["O", "8f", 0.1133, 0.1037, 0.6411], ["O", "8f", 0.1971, 0.388, 0.1863], ["O", "8f", 0.2355, 0.5179, 0.4624]], "relaxed_in": "r²SCAN", "starting_structure": "a measured one from the Crystallography Open Database"}, "ground_state": {"method": "r²SCAN", "program": "dft", "energy_above_hull_meV_per_atom": 0, "band_gap_eV": 3.89, "band_gap_with_spin_orbit_eV": 3.86, "magnetic_order": "none"}, "notes_on_the_results": {"notes": ["With 2% less and more volume (steps of 0.02 in ln V), and the shape and atoms relaxed, the pressure changes by +1.00 and −0.83 GPa, which is a bulk modulus of 45.7 GPa. Each 1% of volume changes a by 0.38%, b by 0.21% and c by 0.44%, and the angles too.", "The r²SCAN gap changes by −74 meV when squeezed and by +10 meV when stretched. Those make no single slope. The squeezed side alone gives a dE/d ln V of 3.72 eV and the stretched side 0.48, and neither counts as a result.", "The least direct gap changes by −39 meV when squeezed and by +20 meV when stretched. Those make no single slope. The squeezed side alone gives a dE/d ln V of 1.96 eV and the stretched side 0.99, and neither counts as a result."]}, "run_times": {"this_property": ["r²SCAN relaxation in a fixed cell, 9 runs (26 atoms, 98 k-points): from 23 s (5 steps) to 50 s (7 steps) on 16 vCPUs (AMD EPYC), summing to 5.5 min.", "r²SCAN single point with band energies, 3 runs (26 atoms, 24 k-points, bands at 31 k-points): 10 to 12 s each on 16 vCPUs (AMD EPYC), summing to 32 s.", "Together these used 96 vCPU-minutes."]}}